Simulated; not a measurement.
{"formula": "LiCuNp2O2Te2", "space_group": "P-4m2", "property": "magnetic ordering temperature, exchange couplings and magnons", "method": {"name": "r²SCAN linear response, with a classical Monte Carlo", "program": "The DFT code and UppASD 6.0.2", "known_error": "Our tests had too few crystals with such spins to give its error."}, "notes": ["The spins are turned slightly, with all the electrons free to relax, and the energy is mapped on E = −Σ J e·e over pairs of unit vectors, so a positive J favours parallel spins.", "The response is on a k-mesh of 75 points, with 172 empty bands and a smearing of 0.05 eV.", "The Curie–Weiss temperature is much rougher than an ordering temperature, and can have the wrong sign where couplings compete.", "With the same couplings, quantum spins S would have mean-field and Curie–Weiss temperatures (S + 1)/S times as large as these classical ones.", "The remaining notes are on the crystal's structure and ground state.", "A partly filled 5f shell has several states in r²SCAN, and a calculation can end in one that is up to 0.1 eV per atom above the lowest, with another gap and another ranking of the magnetic orders.", "The ground state's moments on neptunium are the spins alone, without the orbital moments that spin–orbit coupling brings. The real moments on neptunium, and their order, may be quite different, or they may vanish.", "r²SCAN puts the filled 5f levels of neptunium too high and the empty ones too low, so the real gap may be much wider than r²SCAN's.", "With spin–orbit coupling a gap in r²SCAN is usually too narrow, so it needn't be nearer the real one than the gap without.", "r²SCAN can choose the wrong magnetic order, or give one to a crystal that really has none."], "caution": "Some of these results are doubtful; see the notes after them.", "structure": {"cell": {"a": 4.104, "c": 9.433}, "sites": [["Li", "1a", 0, 0, 0], ["Cu", "1b", 0.5, 0.5, 0], ["Np", "2g", 0, 0.5, 0.3744], ["O", "1c", 0.5, 0.5, 0.5], ["O", "1d", 0, 0, 0.5], ["Te", "2g", 0, 0.5, 0.8199]], "relaxed_in": "r²SCAN", "starting_structure": "a calculated one from the Open Quantum Materials Database"}, "values": {"neel_temperature_K": null}, "ground_state": {"method": "r²SCAN", "program": "dft", "energy_above_hull_meV_per_atom": 5, "magnetic_order": "antiferromagnetic"}, "notes_on_the_results": {"notes": ["Because of the f moments of Np, none of the figures below is given as a value.", "In this calculation it is an insulator. Its spins are Np 3.96 μB, with what they induce around them. Spin–orbit coupling is left out, and the functional describes the f moments of Np badly, so what follows may be far from the truth.", "The chief couplings in meV, each with the first atom's number of such neighbours and how their spins lie: Np–Np −2.64 (2 at 3.75 Å, opposed), +2.06 (2 at 3.75 Å, parallel), −2.43 (4 at 4.10 Å, opposed), +0.71 (2 at 5.80 Å, parallel), −0.10 (2 at 5.80 Å, parallel), −0.20 (2 at 7.64 Å, parallel), −0.11 (2 at 7.64 Å, opposed), −0.12 (4 at 9.59 Å, opposed), +0.09 (4 at 9.59 Å, parallel).", "All of one atom's couplings add up to: Np +20.7 meV. In such a sum each counts as positive where it favours this order. The model fades them out between 7 and 14 Å, and each sum is of the faded ones, though the chief couplings are given whole. Pairs that the crystal's symmetry relates have different couplings in this order, which no Heisenberg model on a rigid lattice would give. The couplings are therefore averaged for all but the magnons, and then add up to: Np +11.0 meV. In the model, parallel spins lie 11 meV per spin above this order, with the structure held.", "In the model this order is stable against every small turn, so no spiral, canting or other order lies lower.", "In a classical Monte Carlo (UppASD) it orders at 23 K, against 42 K in mean field. The Curie–Weiss temperature is −39 K for these classical spins.", "Magnons, by UppASD's linear spin-wave theory without anisotropy: their band is 14 meV wide, and long waves travel at 4.1 km/s in the fastest direction and 2.2 in the slowest.", "In our tests this response put near neighbours' couplings up to about 4 meV too far in favour of the order that it started from. With couplings as weak as these, that can decide whether the order is stable, and raise its temperature and its magnons' energies and speeds."]}, "run_times": {"this_property": ["r²SCAN single point (16 atoms, 75 k-points, spin-polarised, light settings): 1.9 min on 4 vCPUs (Intel Xeon).", "r²SCAN single point with exchange couplings (16 atoms, 75 k-points, spin-polarised): 11 min on 16 vCPUs (Intel Xeon).", "UppASD, classical Heisenberg Monte Carlo temperature scan with the model's ground state and spin waves (4 spins and 308 couplings per cell, supercells of some thousands of spins): 39 s on 16 vCPUs (AMD EPYC).", "Together these used 3.3 vCPU-hours."]}}